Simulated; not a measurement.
{"formula": "In2Ti3S6", "space_group": "P-1", "property": "plasma frequency and Fermi velocity", "method": {"name": "r²SCAN", "program": "The DFT code and BoltzTraP2 26.3.1", "known_error": "In our tests on 28 metals, its plasma frequencies missed the measured ones by 13% in the median and were mostly too high, most of all in the magnets Fe and FeSn, at 1.7 and 2.6 times the measured."}, "notes": ["BoltzTraP2 interpolated the bands from 617 irreducible k-points. The sums over the Fermi surface are at 300 K, without spin–orbit coupling. The plasma frequency is Drude's, unscreened. All electrons are taken to have one mean free path λ, which isn't calculated. Correlations that make electrons heavier are left out.", "These are the figures of the magnetic order that is given, and can change much with that order.", "The remaining notes are on the crystal's structure and ground state.", "Without a U, r²SCAN can turn an insulating sulfide or selenide with moments into a metal, as r²SCAN did GaV₄S₈ in our tests, though most such metals had no gap in HSE06 either."], "caution": "The crystal's structure or ground state is in some doubt; see the notes after the results.", "values": {"plasma_frequency_eV": 1.27, "rms_fermi_velocity_1e5_m_per_s": 2.24, "resistivity_times_mean_free_path_1e-16_ohm_m2": 71.3, "lowest_plasma_frequency_eV": 0.56, "highest_plasma_frequency_eV": 2.02, "resistivity_times_mean_free_path_along_best_axis_1e-16_ohm_m2": 29.5, "resistivity_times_mean_free_path_along_worst_axis_1e-16_ohm_m2": 300}, "structure": {"cell": {"a": 5.99, "b": 5.999, "c": 8.3, "alpha": 75.99, "beta": 83.37, "gamma": 60.05}, "sites": [["In", "2i", 0.3234, 0.8552, 0.4244], ["Ti", "1a", 0, 0, 0], ["Ti", "2i", 0.345, 0.3115, 0.9999], ["S", "2i", 0.0028, 0.2737, 0.1747], ["S", "2i", 0.3276, 0.0625, 0.8164], ["S", "2i", 0.3358, 0.6072, 0.1748]], "relaxed_in": "r²SCAN", "starting_structure": "a calculated one from the Alexandria database"}, "ground_state": {"method": "r²SCAN", "program": "dft", "energy_above_hull_meV_per_atom": 58, "magnetic_order": "antiferromagnetic"}, "notes_on_the_results": {"notes": ["The plasma frequency is 2.02 eV along a, 0.67 at 17° from [1−1−1] and 0.56 at 19° from [01−1], with a root mean square of 1.27. On their own k-mesh, these sums have 0.28 states per eV and atom at the Fermi level.", "The resistivity times λ is 29.5 × 10⁻¹⁶ Ω m² along a, 208 at 25° from [1−1−1] and 300 at 13° from [01−1], with a harmonic mean of 71.3.", "The remaining notes are on the crystal's structure and ground state.", "The crystal's relaxation began in space group C2/m with 11 atoms in the primitive cell, and didn't keep that symmetry.", "DFT often gives a metal weak moments that the real one lacks, so this one's may not be real."]}, "run_times": {"this_property": ["r²SCAN single point with band energies, 6 runs (22 atoms, 240 k-points, spin-polarised): from 60 s (bands at 82 k-points) to 2.5 min (bands at 320 k-points) on 16 vCPUs (AMD EPYC), summing to 11 min.", "BoltzTraP2, band interpolation and Boltzmann transport, 3 runs (22 atoms, 12 bands): from 2 s (82 irreducible k-points) to 3 s (617 irreducible k-points) on 4 vCPUs (Intel Xeon), summing to 8 s.", "Together these used 3.1 vCPU-hours."]}}